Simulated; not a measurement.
{"film": "amorphous In–Ga–Zn oxide (In:Ga:Zn = 3:2:1)", "defect": "one added H", "method": "Plane-wave PAW DFT in VASP 6.6.1, with the potentials In_d, Ga_d_GW, Zn, O and H, at 450 eV, in a periodic amorphous cell of about 72 metal atoms, made self-consistent at the one k-point (¼, ¼, ¼). Each run begins with a rough one in PBEsol, which in a charged cell gives a BRMIX warning, as it starts from neutral atoms. Every run is a single point at a structure that r²SCAN relaxed in our DFT code, in a cell that a learned potential had quenched. A defect's structure is a minimum from a search about one site. It needn't be the lowest there, nor its charge the stable one. The cell has one defect for about 100 O, and a uniform background cancels any charge. Its O are matched to the perfect film's by the least movement, which also names any vacant site, and a distance from the defect is from the nearest of that site and its H. r²SCAN and LAK are meta-GGAs, and HSE06 is a screened hybrid. A shift is a core electron's binding energy, as XPS sees it, less its element's mean in the perfect cell. An initial-state shift has no hole, and is that of the depth of r²SCAN's 1s level, for the metals too. A shift with the hole comes from the cost in total energy of taking an electron from one atom's O 1s, In 3d, Ga 2p or Zn 2p shell and out of the cell, while the valence electrons relax, without spin, and the atoms and the other core electrons are held. That cost less the 1s level's depth is set against its mean over eight O, or two atoms of that metal, drawn at random from the perfect cell, and the difference is added to the initial-state shift. A defect's cell is aligned with the perfect one on the levels of the half of the atoms that lie furthest from the defect. The atoms described are any hydroxyl's O, the nearest metal to any H on metal and, where electrons are trapped, the nearby metal or pair of metals whose spheres gain most s electrons in r²SCAN. Beside an H, those must also match the metals that hold the electrons in our DFT code. If that leaves no O or no metal, the most changed one is added, which is that within 4 Å whose 1s level the defect moves most, up or down. In, Ga and Zn count as bonded to O within 2.65, 2.35 and 2.5 Å, and to H within 2.45, 2.2 and 2.25, and H to O within 1.3.", "film's_making": "The film is modelled by 8 cubic, periodic and stoichiometric cells of 174 atoms, with no surface and no hydrogen of their own. A learned potential cooled each from a melt, at 10 K/ps from 1,900 to 700 K, at no pressure. r²SCAN relaxed the cells to zero pressure, though a cube keeps a shear stress of about 1 GPa, and aged them: it put a vacancy (neutral, and +2) or a proton at each O, or a hydride beside each metal atom, relaxed, undid that and relaxed again, and kept any form that was over 0.04 eV lower with no O–O or metal–metal bond. A wider search can still find lower ones. A sputtered or ALD film isn't made so, and its structure may differ.", "known_errors": "An initial-state shift can have the wrong sign beside a defect: in our first 450 or so defects, r²SCAN's hole added 0.4 to 1.0 eV at a hydroxyl, and took 0.3 to 1.0 eV from a metal with trapped electrons, 0.2 ± 0.1 from a hydride's metal and 0.1 ± 0.2 from an O beside a vacancy. Beside a charged defect that was alone, with no free carriers, the shifts would be roughly 0.2 eV higher for each positive charge and lower for each negative one, which can be 100% of them, and that isn't added. The few drawn atoms leave the zero of the shifts with a hole unsure by about 0.04 eV, or 8% of a shift of 0.5 eV. In five defects' cells, a cutoff of 600 eV or four k-points moved r²SCAN's shifts by at most 0.01 eV, or 2% of their mean size. Between gases, such shifts were within about 5% of those of PySCF with all electrons, though each metal had only two or three gases. No larger cell was tried, and no second code has repeated a film.", "lab_check": "Against hydroxyls' measured O 1s shifts in eight crystalline hydroxides and oxyhydroxides, r²SCAN's were 14% (0.16 eV) off on average, mostly too small, which passes our bar of 25%. LAK's and HSE06's were 12% off. In amorphous InGaZnO₄, ZnGa₂O₄ and ZnAl₂O₄, seven separations of O 1s from a metal's line, less the same in that metal's own oxide, were 92% (0.23 eV) off in r²SCAN, which misses that bar, though the sources themselves scatter by 0.1 to 0.3 eV. The shifts of metal–metal bonds in GaSe and InSe had the right sign and were 33% too small, but are too few for a test. No shift at a vacancy or a hydride was checked.", "series": "XPS shifts: added H atoms in amorphous In–Ga–Zn oxide (In:Ga:Zn = 3:2:1)", "cell": {"name": "cell 1, site 94", "atoms_with_no_defect": "In36 Ga24 Zn12 O102", "side_Å": 13.07, "film's_density_g/cm³": 6.15}, "charge": "+1", "hydrogen_is": "a hydroxyl", "atoms_within_4_Å_of_the_defect_or_described_below,_by_their_numbers_in_this_cell,_xyz_in_Å": "H 174: 0.00 0.00 0.00; O 94: 0.24 -0.04 -0.95; O 87: -0.68 -0.52 1.57; In 5: -0.33 -2.00 -1.40; O 90: 1.72 1.71 0.79; In 18: 1.97 1.25 -1.34; In 16: 0.98 0.20 2.51; O 84: -2.33 1.13 -0.88; In 23: -2.68 0.09 1.03; Ga 44: -1.05 1.85 -2.01; O 96: -0.83 -3.02 0.23; O 144: 0.44 2.77 -1.46; O 173: 2.70 -0.71 1.74; Ga 53: 2.96 -1.62 0.20; O 141: 1.81 -2.91 -0.50; Zn 71: 0.77 3.45 0.46; In 24: -1.24 -2.46 2.34; O 150: 3.49 -0.26 -0.91; O 140: -0.95 0.67 -3.43; O 121: -2.34 1.86 2.14; O 109: -2.20 -1.80 -2.40; O 117: 0.72 -2.34 -3.12", "atoms": [{"line": "O 1s of atom 94", "is": "a hydroxyl's O", "neighbours_(and_how_many_O_each_metal_has)": "In at 2.09 Å (5 O), In at 2.19 Å (6 O); H at 0.985 Å", "from_the_defect_Å": 0.98, "in_the_perfect_film": "Ga at 1.96 Å (5 O), In at 2.02 Å (5 O), In at 2.09 Å (6 O)", "moved_from_there_Å": 0.46, "initial-state_shift_in_r²SCAN_eV": 0.63, "of_which_the_change_from_the_perfect_film_eV": 1.22, "shift_with_the_hole_eV": {"r²SCAN": 1.27, "LAK": 1.44, "HSE06": 1.28}}, {"line": "Ga 2p of atom 44", "is": "the most changed metal within 4 Å", "neighbours": "O at 1.83, 1.85, 1.86 and 1.92 Å; nearest metal Zn at 2.79 Å", "from_the_defect_Å": 2.92, "in_the_perfect_film": "O at 1.86, 1.87, 1.90, 1.96 and 2.09 Å; nearest metal Zn at 2.84 Å", "moved_from_there_Å": 0.22, "initial-state_shift_in_r²SCAN_eV": 0.2, "of_which_the_change_from_the_perfect_film_eV": 0.35, "shift_with_the_hole_eV": {"r²SCAN": 0.16, "LAK": 0.2, "HSE06": 0.16}}], "other_atoms_within_4_Å": {"columns": "the atom (and its neighbours), its distance from the defect in Å, its initial-state shift in r²SCAN, and the change in that from the perfect film, in eV", "rows": ["O 87 (In3) 1.79 0.03 0.18", "In 5 (5 O) 2.47 0.08 0.15", "O 90 (In3Zn) 2.55 -0.08 0.01", "In 18 (6 O) 2.69 -0.16 0.24", "In 16 (5 O) 2.71 0.28 0.05", "O 84 (InGa2) 2.73 0.31 0.16", "In 23 (5 O) 2.87 0.31 0.14", "O 96 (In3Ga) 3.14 -0.28 0.02", "O 144 (InGaZn2) 3.16 0.28 0.36", "O 173 (In3Ga) 3.29 0.09 -0.02", "Ga 53 (4 O) 3.38 0.09 0.04", "O 141 (In2Ga2) 3.46 0.77 0.05", "Zn 71 (4 O) 3.57 0.14 0.09", "In 24 (6 O) 3.61 -0.33 0.08", "O 150 (In2Ga) 3.62 0.12 0.01", "O 140 (InGa2, was In2Ga2) 3.62 0.58 0.15", "O 121 (In2Ga) 3.68 0.57 0.04", "O 109 (In2GaZn) 3.72 0.47 0.09", "O 117 (In3) 3.96 0.20 0.23"]}, "initial-state_shifts_in_r²SCAN_of_the_cell's_101_O_other_than_a_hydroxyl's": {"mean_change_from_the_perfect_film_of_the_12_within_4_Å_eV": 0.11, "greatest_eV": {"here": 1.12, "at_the_same_sites_in_the_perfect_film": 1.12}, "number_over_+0.8_eV": {"here": 2, "at_the_same_sites_in_the_perfect_film": 1}}, "rough_addition_to_the_shifts_beside_the_defect_if_it_were_alone,_with_no_background_or_free_carriers,_as_a_point_charge_in_the_film's_calculated_static_permittivity_eV": 0.18, "mean_seconds_for_one_hole_on_16_vCPUs,_with_the_last_two_starting_from_r²SCAN's_orbitals": {"the start in PBEsol": 266, "r²SCAN": 737, "LAK": 896, "HSE06": 3566}, "run_times": ["r²SCAN ground state, with core levels and field gradients, in VASP, 2 runs (174 to 175 atoms): 734 to 767 s each on 16 vCPUs (AMD EPYC).", "single points with a core hole in r²SCAN, then LAK, then HSE06, in VASP, 2 runs (175 atoms): 4,839 to 6,094 s each on 16 vCPUs (AMD EPYC).", "LAK ground state, with core levels and field gradients, in VASP (175 atoms): 827 s on 16 vCPUs (AMD EPYC).", "HSE06 ground state, with core levels and field gradients, in VASP (175 atoms): 4,100 s on 16 vCPUs (AMD EPYC)."]}